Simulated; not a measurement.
{"fragment": "O2", "formula": "O2", "face": "IrSi(011)", "about": "Part of a network of reactions for the thermal atomic layer deposition of IrSi on itself. The slab was cut from the crystal at rev-vdW-DF2's lattice (a = 5.556, b = 3.295, c = 6.265 Å), and is 7.4 Å thick, with its lowest 50% of atoms held and Si outermost. In rev-vdW-DF2 it had the lowest surface energy, by only 1 to 3%, of 38 endings of 9 low-index faces that aren't polar, each in its smallest cell, at chemical potentials midway between those of the film's equilibria with its two neighbouring solids. In rev-vdW-DF2's tests of this slab with Cl, CO and an adatom, a finer k-mesh than the energies' moved an energy of adsorption by up to 0.03 eV (1.6%), and more held layers by 0.07 eV (4.1%), where the percentages are of those energies' mean size.", "method": "Plane-wave PAW DFT. rev-vdW-DF2 made the structures and vibrations, from starts that learned potentials proposed, and r²SCAN+rVV10, optB88-vdW and RPBE are single points on those structures. optB88-vdW is close kin to rev-vdW-DF2, so their agreement shows little, and RPBE has no dispersion, so it binds large fragments too weakly. A star marks what is adsorbed. Each fragment is alone in its cell on a clean face, where a film that grows is crowded and rough. Energies are electronic, with no zero-point energy unless they say so. The slab is Ir48Si48, with its lowest 48 atoms held, in a cell of 1.57 nm² by 22.5 Å, with a dipole correction. Its k-mesh is 2×2 shifted for structures and 2×2 shifted for energies, which are extrapolated from a Gaussian smearing of 0.2 eV. Each energy had a search for lower electronic states. rev-vdW-DF2's also tested for a magnet, and the other methods have spin only where it found one. Free molecules and solids were relaxed in rev-vdW-DF2 too, in cells and meshes of their own, and each method has one cutoff for them and the slab. Atoms count as bonded within 1.22 times the sum of their covalent radii plus 0.1 Å, and hollows of different stacking aren't told apart. Wavenumbers are with the slab held still, so by the reduced mass the stretch of a bond to one of its atoms is too low, by up to about half where that atom is much the lighter.", "search": "The learned potential PET-MAD relaxed 40 starts, which were made by bringing the free molecule down onto the face, and as that could put its centre on the slab, 24 more that were docked. It then tried 16 changes to the lowest. Another learned potential relaxed 48 more starts. DFT relaxed 5 of the proposed structures.", "known_errors": ["Against 9 binding energies of H, O and small molecules on Ru, Rh and Ir, derived from measurements, the mean absolute error was 0.33 eV (29% of the mean size) in rev-vdW-DF2, 0.49 (43%) in r²SCAN+rVV10, 0.33 (29%) in optB88-vdW and 0.29 (25%) in RPBE. In rev-vdW-DF2, all of them were too strong. RPBE's error is mostly that of NH₃ and two alkanes, which it binds too weakly or not at all. In rev-vdW-DF2, 7 differences between them of over 0.2 eV (0.61 on average) were 25% off, and 100% had the right sign. So rev-vdW-DF2 missed our pass mark (0.2 eV and 25%, with differences under 50% off and 85% right in sign). Trends between faces are barely tested. No measured case had a halogen, a precursor or a large ligand, or was on Mo or a compound.", "A random 75 early fragments were searched again, about three times as hard and from another seed. In rev-vdW-DF2 that found a state over 0.1 eV lower (3% of a mean formation energy) in 6 of them, by at most 0.8 eV. The larger ones among them had had about 50 to 65 starts on PET-MAD, where later ones have 112."], "first_starts_that_became_something_else_on_PET-MAD": {"2 O*": 13}, "adsorption_energy_eV": {"reaction": "O2(g) → O2*", "unpaired_electrons_in_the_gas": 2, "rev-vdW-DF2": -2.23, "r²SCAN+rVV10": -2.16, "optB88-vdW": -2.35, "RPBE": -1.66, "range": "0.69 eV, 33% of their mean size (0.19 eV without RPBE)", "signs": "agree"}, "formation_energy_eV": {"reaction": "2 H2O(g) → O2* + 2 H2(g)", "rev-vdW-DF2": 2.62, "r²SCAN+rVV10": 2.81, "optB88-vdW": 2.42, "RPBE": 3.06, "range": "0.64 eV, 23% of their mean size (0.39 eV without RPBE)", "signs": "agree"}, "desorption": {"about": "Whole, by detailed balance with an ideal gas, assuming that every collision sticks with no barrier, on 15 sites a nm². It may react sooner. The adsorbate's atoms vibrate harmonically on a rigid slab, with imaginary modes and those under 50 cm⁻¹ raised to that, which understates the entropy of what is loosely bound.", "°C": [200, 300, 400], "rev-vdW-DF2_zero_point_change_on_adsorbing_eV": 0.04, "free_energy_of_adsorption_at_10_Pa_eV": {"rev-vdW-DF2": [-1.03, -0.79, -0.54], "r²SCAN+rVV10": [-0.96, -0.71, -0.47], "optB88-vdW": [-1.15, -0.91, -0.66], "RPBE": [-0.46, -0.21, 0.03]}, "log10_rate_constant_per_s": {"rev-vdW-DF2": [-6.8, -2.8, 0.0], "r²SCAN+rVV10": [-6.0, -2.1, 0.6], "optB88-vdW": [-8.1, -3.9, -0.9], "RPBE": [-0.7, 2.2, 4.3], "range": [7.4, 6.1, 5.2], "range_without_RPBE": [2.1, 1.8, 1.5]}}, "in_rev-vdW-DF2": {"bonded": "O to 1 Si (×2)", "bonds_to_the_slab_Å": {"O1–Si(s)": [1.73], "O2–Si(s)": [1.72]}, "own_bonds_Å": {"O1–O2": 1.55}, "bader_charge_e": -1.61, "bader_charges_e": {"O1": -0.8, "O2": -0.81}, "work_function_eV": {"clean": 4.95, "with_it": 5.41}, "largest_move_of_a_slab_atom_Å": 0.42, "wavenumbers_cm-1": "124 144 285 471 516 581", "poses_and_their_eV_above_it_on_the_structures_mesh": [["O to 1 Si (×2)", 0.0], ["O to 1 Ir; O to 1 Si", 0.33], ["O to 1 Si; O to 1 Ir", 0.4]], "structure_Å": "O1 0.00 0.00 1.78; O2 -1.11 -1.08 1.76; Si(s) 0.52 0.54 0.22; Si(s) -1.56 -1.69 0.22"}, "doubts": ["Some of these results are doubtful; see the notes after them."], "notes_on_the_results": {"doubts": ["In DFT 1 of its 5 starts didn't stay whole, and the lowest of those became 2 O*, so this minimum may be a high and short-lived one, whose energy is no guide to how strongly the face binds it."]}, "run_times": ["a search for a fragment's poses with the learned potential PET-MAD (98 atoms): 251 s on 16 vCPUs (AMD EPYC).", "relaxations with a learned potential, and not DFT (98 atoms): 7 s on one shared H100.", "rev-vdW-DF2 relaxation of a slab, 6 runs (96 to 98 atoms): 55 to 307 s each on 16 vCPUs (AMD EPYC, Intel Xeon).", "rev-vdW-DF2 single point on a slab, with a search for lower electronic states, 3 runs (96 to 98 atoms): 24 to 241 s each on 16 vCPUs (AMD EPYC).", "r²SCAN+rVV10 single point on a slab, with a search for lower electronic states, 2 runs (96 to 98 atoms): 126 to 139 s each on 16 vCPUs (AMD EPYC).", "optB88-vdW single point on a slab, with a search for lower electronic states, 2 runs (96 to 98 atoms): 24 to 86 s each on 16 vCPUs (AMD EPYC, Intel Xeon).", "RPBE single point on a slab, with a search for lower electronic states, 2 runs (96 to 98 atoms): 22 s each on 16 vCPUs (AMD EPYC).", "rev-vdW-DF2 force constants of an adsorbate by finite differences in the DFT code (98 atoms): 470 s on 16 vCPUs (AMD EPYC)."]}